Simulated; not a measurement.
{"material": "amorphous Y₀.₆B₀.₄O₁.₅ on Si", "family": "amorphous insulators on silicon, germanium and other cubic channels", "design": {"channel": "Si", "host": "Y", "guest": "B", "share": 0.4, "nitrogen": 0}, "what": "band alignment of amorphous Y₀.₆B₀.₄O₁.₅ and Si(001), as the mean of 10 stacks", "method": "A stack is periodic, with two abrupt interfaces on Si(001), and has no native oxide, interlayer, hydrogen or fixed charge. The insulator has just enough extra anions to take the electrons of the faces' cut bonds. The insulator was melted and quenched between the faces by the learned potential PET-MAD, with every mass set to 25 u, under restraints that keep the channel whole, its back bonds free of anions, the anions apart and the film unpolarised. Then r²SCAN relaxed it for up to about eight steps at one k-point, with the channel's inner planes held, and lined up the two sides by the potentials at their atoms. The insulator's edges are medians over 6 cells of the glass alone, which PET-MAD quenched and r²SCAN relaxed. They are from PBE0 with 1/ε∞ of exact exchange, in one snapshot of PET-MAD's zero-point and 300 K vibrations. The channel's edges are HSE06's at r²SCAN's lattice, with the valence edge raised as spin–orbit coupling raises r²SCAN's. The code is our DFT code, but for the channel's lattice and spin–orbit shift and the glass's ε∞, which are VASP's. The optical permittivity is from r²SCAN in VASP.", "check_against_measurements": {"summary": "This method failed its check, against internal photoemission from one group on 12 channels and photoemission from seven groups on silicon. Between channels, a change in the insulator's conduction edge over the channel's valence edge was 0.68 eV off (root mean square), where 0.5 was allowed and predicting no change gives 0.70. A change of insulator was 0.69 eV off for electrons, against 0.64, and 0.87 for holes, against 0.92. Without silica, both were about twice as far off as predicting no change. Against internal photoemission, the conduction edges of insulators other than silica lay 0.5 eV too low on silicon, on average, and 0.5 eV too high on germanium. Barriers for holes were 0.7 eV too high on average, and Al₂O₃'s and HfO₂'s on silicon 0.9 to 2.3 eV too high. Nine of the alloy channels weren't compared, SiGe among them. The channel's gap, which the barrier for electrons subtracts, is unchecked, as are the density, the permittivity and the bonds.", "properties": {}}, "caveats": ["The potential feels no long-range field, and it sets where the ions near the interface end up, and so the interface's dipole. Melting eight pairs again in r²SCAN moved their mean barriers by up to 0.7 eV, and the standard errors leave that out.", "A stack has a gap if r²SCAN gives it over 0.3 eV at its one k-point. The others are averaged in, and the mean is unsound if they are the majority.", "By our own rule, a cell is partly crystallised if its cations' strongest Bragg peak is over half a perfect crystal's. Glassy ones have 0.15 to 0.4 of it, and some lie between.", "The hybrid's gaps of these glasses can miss those of real films by about 2 eV either way. Silica's is 9.9 eV against a measured 8.9 (Afanas'ev and Stesmans, 2000)."], "against_photoemission": "This very pair wasn't compared. In the check's Y₂O₃ on Si, the insulator's conduction edge over the channel's valence edge is 0.13 eV below the median of 2 series of measurements (whose values span 0.4 eV), and the barrier for holes is 0.14 eV below the median of 2 series of measurements (whose values span 0.8 eV). This design may miss by another amount.", "percent_of_stacks_with_a_gap": 100.0, "channel_gap_ev": 1.117, "values": {"electron_barrier_ev": 2.144, "hole_barrier_ev": 3.558, "insulator_gap_ev": 6.819, "density_g_cm3": 4.194, "optical_permittivity": 3.254}, "standard_errors_of_sampling": {"electron_barrier_ev": 0.09, "hole_barrier_ev": 0.112, "insulator_gap_ev": 0.084, "density_g_cm3": 0.036, "optical_permittivity": 0.028}, "standard_deviation_between_stacks_ev": 0.274, "with_the_glass_edges_from": {"r2scan": {"electron_barrier_ev": 1.51, "hole_barrier_ev": 2.209}, "hse06": {"electron_barrier_ev": 1.819, "hole_barrier_ev": 2.972}, "dielectric_dependent_pbe0_at_rest": {"electron_barrier_ev": 2.336, "hole_barrier_ev": 3.752}}, "partly_crystallised_but_counted_with_the_rest": {"stacks": "0 of 10", "cells_of_the_glass": "0 of 6"}, "definitions": "The barrier for holes is the channel's valence edge less the insulator's, and that for electrons is the insulator's conduction edge less the channel's. By our own rule, the glass's valence edge passes over one filled level for every 20 anions, which in oxides usually puts it 0.2 to 0.7 eV under the highest, and with nitrogen can put it further. Its conduction edge passes over up to as many empty levels that are spread over fewer than ten atoms.", "run_times": ["r²SCAN and HSE06 on the channel's crystal in our DFT code (8 atoms): 26 s on 16 vCPUs (Intel Xeon).", "melt, quench and vibrations of the glass with PET-MAD, 6 runs (110 atoms): 1,364 to 1,529 s each on 4 vCPUs (Intel Xeon).", "r²SCAN relaxation of the glass in our DFT code, 6 runs (110 atoms): 277 to 984 s each on 16 vCPUs (AMD EPYC, Intel Xeon).", "levels of the glass in our DFT code, once with HSE06 and twice with dielectric-dependent PBE0, 6 runs (110 atoms): 266 to 336 s each on 16 vCPUs (AMD EPYC).", "melt and quench of the insulator on the channel with PET-MAD, 10 runs (224 atoms): 528 to 1,653 s each on 16 vCPUs (AMD EPYC, Intel Xeon).", "r²SCAN relaxation of the stack in our DFT code, 10 runs (224 atoms): 111 to 186 s each on 16 vCPUs (AMD EPYC, Intel Xeon)."]}